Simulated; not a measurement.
{"formula": "In2GeTe4", "space_group": "I-42m", "property": "Bader charges", "method": {"name": "r²SCAN+rVV10, with Bader's analysis of the density", "program": "our DFT code", "known_error": "In our tests on over 100 crystals, our DFT code's and VASP's mean charges of an element differed by 0.01 e in the median, and by about 0.3 e at most, in perchlorates, where our DFT code's match a calculation with all the electrons."}, "notes": ["A Bader charge is not an oxidation state: in a salt it's usually smaller, and in an alloy it also counts how the atoms share the space.", "Our own script averages the atoms' charges, and gives any maximum of the density on a bond between two like atoms of a non-metal or metalloid to those atoms.", "Electrons between the atoms, as in an electride, count as an atom's unless the density has a maximum there.", "The values leave out spin–orbit coupling."], "caution": "The crystal's structure or ground state is in some doubt; see the notes after the results.", "values": {"mean_charges_e": {"In": 0.81, "Ge": 0.42, "Te": -0.51}, "mean_basin_volumes_Å3": {"In": 24.9, "Ge": 26.4, "Te": 43.5}}, "structure": {"cell": {"a": 6.245, "c": 12.823}, "sites": [["In", "4d", 0, 0.5, 0.25], ["Ge", "2a", 0, 0, 0], ["Te", "8i", 0.2165, 0.2165, 0.3846]], "relaxed_in": "r²SCAN+rVV10", "starting_structure": "a calculated one from the Alexandria database"}, "ground_state": {"method": "r²SCAN+rVV10", "program": "our DFT code", "energy_above_hull_meV_per_atom": 114, "magnetic_order": "none"}, "notes_on_the_results": {"notes": ["The remaining notes are on the crystal's structure and ground state.", "The ground state's bands, in r²SCAN+rVV10, touch or overlap only slightly, and that functional can close a real gap."]}, "run_times": {"this_property": ["Our DFT code, r²SCAN+rVV10 single point with Bader charges (7 atoms, 392 k-points): 47 s on 4 vCPUs (AMD EPYC)."]}}